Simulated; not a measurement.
{"material": "amorphous Al₂₉Ti₂₇Zr₂₅Hf₁₉ oxide", "nominal_atomic_percent": {"Al": 10.16, "Hf": 6.65, "O": 64.97, "Ti": 9.46, "Zr": 8.76}, "how_its_cells_were_made": "The learned potential PET-MAD-S 1.6 cooled 6 melts of about 99 atoms (starting temperature 3600 to 4300 K) at 79 to 95 K/ps, with its pressure corrected to DFT's, to 45% of their starting temperature, and then to 300 K in a few ps. VASP, in r²SCAN+rVV10 without spin, then relaxed each glass's atoms and volume at 0 K. Springs kept the hot anions from pairing. So fast a quench leaves more disorder than a real glass has, and the composition may really crystallise or unmix.", "cell": "Number 6 of 6. One cell's values scatter about the glass's.", "atoms_in_the_cell": {"Al": 10, "Hf": 7, "O": 63, "Ti": 9, "Zr": 8}, "structure": {"method": "A learned potential's quench, last relaxed in r²SCAN+rVV10 by our DFT code.", "cubic_cell_side_angstrom": 10.301, "positions_angstrom": {"Al": [[2.33, 8.51, 2.07], [6.1, 1.03, 4.35], [7.86, 1.95, 6.94], [2.4, 2.59, 8.37], [2.18, 5.7, 3.42], [4.75, 0.95, 7.05], [8.22, 9.48, 3.45], [0.32, 2.76, 6.31], [9.72, 2.1, 9.33], [0.36, 0.54, 4.01]], "Hf": [[1.67, 0.12, 10.28], [2.92, 8.75, 5.28], [2.7, 5.23, 7.05], [9.73, 6.06, 5.57], [9.73, 8.03, 0.53], [6.46, 5.23, 7.2], [5.26, 3.69, 2.2]], "O": [[9.37, 2.72, 7.67], [2.33, 4.22, 9.0], [2.34, 7.19, 0.92], [9.63, 9.24, 4.72], [3.84, 5.46, 2.47], [6.59, 8.78, 7.76], [2.75, 7.53, 3.46], [6.73, 7.46, 3.68], [4.89, 1.81, 5.52], [2.91, 9.18, 9.09], [0.66, 6.28, 4.16], [8.13, 5.59, 8.56], [9.21, 3.18, 2.53], [7.04, 10.16, 2.05], [0.8, 9.23, 1.5], [10.06, 1.44, 0.69], [9.99, 3.76, 10.04], [4.52, 4.31, 6.81], [9.18, 0.61, 3.03], [4.64, 7.72, 4.77], [7.64, 6.54, 6.08], [8.47, 5.48, 3.93], [3.19, 9.97, 1.42], [0.32, 9.21, 9.31], [6.26, 4.02, 8.79], [9.8, 3.92, 5.3], [2.04, 10.07, 3.86], [6.35, 1.33, 7.76], [8.66, 0.23, 7.52], [5.71, 4.37, 4.28], [6.88, 9.74, 4.69], [7.85, 1.49, 9.77], [8.55, 6.22, 0.84], [6.94, 3.39, 0.88], [2.01, 3.1, 6.72], [2.23, 1.94, 1.06], [5.61, 9.96, 9.84], [6.29, 5.64, 2.04], [5.02, 1.68, 1.15], [4.55, 4.13, 0.34], [0.53, 5.32, 7.24], [2.85, 4.87, 4.92], [7.71, 1.65, 5.23], [1.11, 1.53, 8.86], [3.06, 6.56, 8.7], [1.54, 9.51, 6.7], [1.22, 2.01, 3.27], [6.67, 2.31, 3.13], [8.17, 8.91, 10.07], [9.96, 7.8, 6.92], [5.18, 6.86, 7.1], [8.87, 8.13, 2.44], [3.76, 2.82, 3.32], [2.37, 7.15, 6.37], [7.34, 3.72, 6.35], [1.54, 4.63, 1.89], [4.36, 9.59, 6.59], [3.94, 1.77, 8.43], [0.18, 1.16, 5.66], [4.7, 0.33, 3.32], [4.94, 8.2, 1.79], [5.56, 6.73, 9.81], [0.35, 6.62, 9.57]], "Ti": [[9.98, 9.63, 6.45], [2.96, 1.23, 2.71], [4.28, 3.62, 5.07], [7.91, 6.53, 2.63], [4.93, 6.98, 3.05], [5.28, 10.05, 1.52], [7.39, 9.96, 8.88], [9.87, 5.14, 8.86], [0.64, 2.98, 1.77]], "Zr": [[7.96, 3.5, 4.36], [4.74, 8.14, 8.7], [6.87, 5.32, 0.02], [6.34, 8.08, 5.77], [1.46, 7.92, 8.17], [8.13, 1.66, 1.59], [2.92, 5.42, 0.32], [5.7, 2.3, 9.63]]}}, "density": {"method": "The volume that VASP's r²SCAN+rVV10 gave after the learned potential's quench.", "known_error": "It was 4% from the measured density (root mean square) in 45 oxide glasses and dense films.", "g_per_cm3": 5.6}, "thermal_conductivity": {"method": "Calculated by the harmonic theory of Allen and Feldman, in r²SCAN+rVV10 without spin, by our plane-wave PAW DFT code. That relaxed the cell's atoms again at its volume, to 0.003 eV/Å, and found its force constants by perturbation theory, at 500 eV and Γ. They were interpolated to 4×4×4 wavevectors, with the long-ranged forces of the Born charges. A mode's diffusivity sums its couplings to the others by the heat flux, and we gave that sum's delta function a Gaussian's standard deviation of 1.3 meV, which is four spacings of the lower half of the modes. The modes have Bose–Einstein statistics, and the structure is frozen at every temperature. Anharmonicity, the long free paths of sound waves, any electrons' heat and a film's interfaces are left out.", "known_error": "It usually reads low, and it failed its check on films. For about 55 bulk oxide glasses at room temperature, it gave a median 0.8 of the measured value, and 0.65 to 1.1 for eight in ten. About a quarter of those were measured as diffusivities, which we multiplied by our own heat capacities. For 19 oxide and nitride films the median was 0.8 too, but that range was 0.5 to 1.6, and it predicted the changes between one laboratory's films no better than assuming none. In–Zn and In–Ga–Zn oxides read 0.45 to 0.75, and no oxide of Hf or Zr could be checked. Other temperatures are nearly unchecked, and the cold values can be much lower still, as Si₃N₄'s was at 100 K.", "at_300_k_w_per_m_k": 1.06, "along_x_y_and_z_at_300_k_w_per_m_k": [1.07, 1.01, 1.11], "by_temperature_w_per_m_k": {"100 K": 0.44, "150 K": 0.666, "200 K": 0.84, "250 K": 0.968, "300 K": 1.06, "400 K": 1.18, "500 K": 1.25, "600 K": 1.29}}, "dielectric_response": {"method": "Perturbation theory in r²SCAN+rVV10 by our DFT code, on a shifted 2×2×2 mesh, with the ions' part from the harmonic modes at Γ. One soft mode can dominate that part in a cell.", "known_error": "These weren't themselves checked against measurements. In 356 oxide cells both constants were a median 2% above those of a method in VASP, whose static constant erred by about 25% against measured oxides. That one was 1.6 to 1.8 times too high for five of nine films with much La or Zr, and only 0.4 to 0.6 of the four highest measured constants, those of Nb₂O₅, SrTa₂O₆, LaLuO₃ and a bismuth borate.", "electronic_dielectric_constant": 4.47, "static_dielectric_constant": 20.0, "mean_born_charges_e": {"Al": 3.13, "Hf": 5.02, "O": -2.38, "Ti": 4.77, "Zr": 5.1}}, "run_times": ["r²SCAN+rVV10 relaxation, perturbation theory with a field and Allen–Feldman sums in our DFT code (97 atoms): 558 s on 16 vCPUs (AMD EPYC)."]}